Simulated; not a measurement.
{"formula": "Rb6Br5", "space_group": "C2/m", "property": "magnetic ground state among collinear orders", "method": {"name": "r²SCAN+rVV10", "program": "dft", "known_error": "On oxides and halides that come out as metals without a U in our tests, it told rightly whether a magnet has a net moment or is an antiferromagnet in 25 of 44, and gave moments to 32 of 38 that have no magnetic order. Its competing phases and elements may have used any of our builds. Put on one zero, their energies agreed within 0.13 meV per atom in nine of ten, but about one magnetic run in fifty ended in another state."}, "notes": ["The polarisation is averaged over about 0.1 eV.", "Without a U, r²SCAN+rVV10 can turn an insulating oxide or halide with moments into a metal.", "r²SCAN+rVV10 can give a metal moments that are too large, or that the real one lacks, and can choose the wrong order."], "caution": "Some of these results are doubtful; see the notes after them.", "values": {"magnetic_order": "ferromagnetic", "kind_of_order_is_decided_in_this_method": true, "net_moment_μB_per_formula_unit": 0.99, "magnetisation_T": 0.024, "spin_polarisation_at_fermi_level_percent": 39, "list_of_orders": [{"order": "parallel spins", "energy_meV_per_magnetic_atom": 0}, {"order": "no moments", "energy_meV_per_magnetic_atom": 17.7}]}, "structure": {"cell": {"a": 8.408, "b": 14.56, "c": 8.407, "beta": 109.51}, "sites": [["Rb", "4i", 0.2506, 0, 0.7507], ["Rb", "8j", 0.2507, 0.1663, 0.2508], ["Br", "2a", 0, 0, 0], ["Br", "4g", 0, 0.3321, 0], ["Br", "4h", 0, 0.1664, 0.5]], "relaxed_in": "r²SCAN+rVV10", "starting_structure": "a calculated one from the Alexandria database"}, "ground_state": {"method": "r²SCAN+rVV10", "program": "dft", "energy_above_hull_meV_per_atom": 33}, "notes_on_the_results": {"notes": ["By their coarse meshes of k-points, the list's energies can be several meV off.", "The moment lies between the atoms.", "This is the lowest state found from seven collinear starts. The list's distances and energies, per Rb or Br atom, are from rougher runs with fewer k-points, on the structure relaxed from parallel spins. With the two compared states relaxed and with the full k-points, the best other state lies 16.9 meV per Rb or Br atom higher. Most of the moment lies outside the spheres of the atoms that count as magnetic, so these energies aren't couplings between those atoms' spins.", "It isn't a half-metal: the majority spin has a gap of 1.25 eV, but the bands that touch have opposite spins."]}}